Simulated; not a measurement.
{"series": "Ions by the loss of CO from FeBrₙ(CO)2, in the gas", "what_changes": "the number of Br ligands, n", "about": "These values are gathered from the members' own records, and the series may have further members that aren't given here. A pair of members is compared in the methods that have both. The methods disagree on it if two put it in opposite orders, each by more than any stated margin, and it's otherwise too close to tell if one is within that margin. Signs are counted likewise. A percentage is null where the mean size is within the margin. Agreement between methods doesn't show that they're right.", "quantities": [{"quantity": "the threshold at 0 K of dissociative ionisation, in eV", "methods_and_checks": ["A threshold is the least energy that an electron has to bring for the parts at rest, with no barrier or resonance calculated, and a negative one means that the step gives out energy. Single points in PySCF, in a triple-zeta basis with diffuse functions (quadruple zeta for CCSD(T)), on ωB97X-D3(BJ) structures, with a shared spin–orbit shift and, unless the value is vertical, zero-point energy. A member may never have been made. Each ion has the lowest form that any start reached. Other isomers weren't searched for, and may lie lower. The check that follows covers only the members that are marked as within it. On 16 measured thresholds of dissociative ionisation (of halomethanes, three hydrides and three carbonyls), ωB97M-V is off by a mean of 0.25 eV (2.1%), which passes the limit of 3% that was set beforehand, as do its trends."], "members": [{"member": "e⁻ + Fe(CO)2 → Fe(CO)⁺ + CO + 2 e⁻", "note": "ωB97M-V is 0.59 eV from CCSD(T) for this value, so the main value is unsure. CCSD(T) is unsure, since its triples move it by 0.94 eV for this value. Its own record has more doubts.", "ωB97M-V": 7.75, "PBE0-D3(BJ)": 8.15, "r²SCAN-D4": 8.6, "B2GP-PLYP-D3(BJ)": 8.51, "CCSD(T)": 8.35}, {"member": "e⁻ + FeBr(CO)2 → FeBr(CO)⁺ + CO + 2 e⁻", "note": "The methods disagree on the spin of FeBr(CO)2: the doublet is lower in r²SCAN-D4 and B2GP-PLYP-D3(BJ), by up to 0.14 eV. The relaxed FeBr(CO)2 is taken as the quartet in every method. In the reference determinant of B2GP-PLYP-D3(BJ), FeBr(CO)2 is a mixture of spins (⟨S²⟩ is 4.08, against 3.75 for a pure quartet), which makes B2GP-PLYP-D3(BJ) less sure.", "ωB97M-V": 8.77, "PBE0-D3(BJ)": 9.04, "r²SCAN-D4": 9.59, "B2GP-PLYP-D3(BJ)": 8.86, "CCSD(T)": 8.83}, {"member": "e⁻ + FeBr2(CO)2 → FeBr2(CO)⁺ + CO + 2 e⁻", "ωB97M-V": 9.94, "PBE0-D3(BJ)": 9.78, "r²SCAN-D4": 9.67, "B2GP-PLYP-D3(BJ)": 9.78, "CCSD(T)": 9.72}], "agreement": {"margin": 0.05, "all methods": {"on_each_member's_sign": {"agree": 3, "disagree": 0}, "on_each_pair's_order": {"agree": 3, "disagree": 0}}, "PBE0-D3(BJ) against ωB97M-V": {"on_each_member's_sign": {"agree": 3, "disagree": 0}, "on_each_pair's_order": {"agree": 3, "disagree": 0}, "mean_difference": 0.17, "mean_absolute_difference_as_percent_of_the_mean_size": 3.1, "mean_absolute_difference_in_changes_between_members_as_percent_of_their_mean_size": 25.6}, "r²SCAN-D4 against ωB97M-V": {"on_each_member's_sign": {"agree": 3, "disagree": 0}, "on_each_pair's_order": {"agree": 3, "disagree": 0}, "mean_difference": 0.467, "mean_absolute_difference_as_percent_of_the_mean_size": 7.3, "mean_absolute_difference_in_changes_between_members_as_percent_of_their_mean_size": 51.1}, "B2GP-PLYP-D3(BJ) against ωB97M-V": {"on_each_member's_sign": {"agree": 3, "disagree": 0}, "on_each_pair's_order": {"agree": 3, "disagree": 0}, "mean_difference": 0.23, "mean_absolute_difference_as_percent_of_the_mean_size": 3.8, "mean_absolute_difference_in_changes_between_members_as_percent_of_their_mean_size": 42.0}, "CCSD(T) against ωB97M-V": {"on_each_member's_sign": {"agree": 3, "disagree": 0}, "on_each_pair's_order": {"agree": 3, "disagree": 0}, "mean_difference": 0.147, "mean_absolute_difference_as_percent_of_the_mean_size": 3.3, "mean_absolute_difference_in_changes_between_members_as_percent_of_their_mean_size": 37.4}}}, {"quantity": "the threshold at 0 K of dissociative attachment, with the electron on what remains, in eV", "methods_and_checks": ["A threshold is the least energy that an electron has to bring for the parts at rest, with no barrier or resonance calculated, and a negative one means that the step gives out energy. Single points in PySCF, in a triple-zeta basis with diffuse functions (quadruple zeta for CCSD(T)), on ωB97X-D3(BJ) structures, with a shared spin–orbit shift and, unless the value is vertical, zero-point energy. A member may never have been made. Each ion has the lowest form that any start reached. Other isomers weren't searched for, and may lie lower. Thresholds of attachment aren't checked against measurements."], "members": [{"member": "e⁻ + Fe(CO)2 → Fe(CO)⁻ + CO", "note": "In the reference determinant of CCSD(T), Fe(CO)2 is a mixture of spins (⟨S²⟩ is 2.26, against 2.00 for a pure triplet), which makes CCSD(T) and B2GP-PLYP-D3(BJ) less sure. In ωB97M-V, Fe(CO)⁻ is a mixture of spins (⟨S²⟩ is 4.17, against 3.75 for a pure quartet), and no energy is corrected for that.", "ωB97M-V": 0.48, "PBE0-D3(BJ)": 0.6, "r²SCAN-D4": 0.64, "B2GP-PLYP-D3(BJ)": 1.18, "CCSD(T)": 0.45}, {"member": "e⁻ + FeBr(CO)2 → FeBr(CO)⁻ + CO", "note": "The methods disagree on the spin of FeBr(CO)2: the doublet is lower in r²SCAN-D4 and B2GP-PLYP-D3(BJ), by up to 0.14 eV. The relaxed FeBr(CO)2 is taken as the quartet in every method. In the reference determinant of B2GP-PLYP-D3(BJ), FeBr(CO)2 is a mixture of spins (⟨S²⟩ is 4.08, against 3.75 for a pure quartet), which makes B2GP-PLYP-D3(BJ) less sure. Its own record has more doubts.", "ωB97M-V": -0.69, "PBE0-D3(BJ)": -0.53, "r²SCAN-D4": -0.42, "B2GP-PLYP-D3(BJ)": -0.53, "CCSD(T)": -0.97}, {"member": "e⁻ + FeBr2(CO)2 → FeBr2(CO)⁻ + CO", "note": "In the reference determinant of CCSD(T), FeBr2(CO)⁻ is a mixture of spins (⟨S²⟩ is 4.11, against 3.75 for a pure quartet), which makes CCSD(T) and B2GP-PLYP-D3(BJ) less sure.", "ωB97M-V": -1.94, "PBE0-D3(BJ)": -1.97, "r²SCAN-D4": -2.09, "B2GP-PLYP-D3(BJ)": -2.17, "CCSD(T)": -1.99}], "agreement": {"margin": 0.05, "all methods": {"on_each_member's_sign": {"agree": 3, "disagree": 0}, "on_each_pair's_order": {"agree": 3, "disagree": 0}}, "PBE0-D3(BJ) against ωB97M-V": {"on_each_member's_sign": {"agree": 3, "disagree": 0}, "on_each_pair's_order": {"agree": 3, "disagree": 0}, "mean_difference": 0.0833, "mean_absolute_difference_as_percent_of_the_mean_size": 10.0, "mean_absolute_difference_in_changes_between_members_as_percent_of_their_mean_size": 7.9}, "r²SCAN-D4 against ωB97M-V": {"on_each_member's_sign": {"agree": 3, "disagree": 0}, "on_each_pair's_order": {"agree": 3, "disagree": 0}, "mean_difference": 0.0933, "mean_absolute_difference_as_percent_of_the_mean_size": 18.6, "mean_absolute_difference_in_changes_between_members_as_percent_of_their_mean_size": 17.4}, "B2GP-PLYP-D3(BJ) against ωB97M-V": {"on_each_member's_sign": {"agree": 3, "disagree": 0}, "on_each_pair's_order": {"agree": 3, "disagree": 0}, "mean_difference": 0.21, "mean_absolute_difference_as_percent_of_the_mean_size": 35.0, "mean_absolute_difference_in_changes_between_members_as_percent_of_their_mean_size": 38.4}, "CCSD(T) against ωB97M-V": {"on_each_member's_sign": {"agree": 3, "disagree": 0}, "on_each_pair's_order": {"agree": 3, "disagree": 0}, "mean_difference": -0.12, "mean_absolute_difference_as_percent_of_the_mean_size": 11.6, "mean_absolute_difference_in_changes_between_members_as_percent_of_their_mean_size": 10.3}}}]}